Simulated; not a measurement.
{"kind": "the pinning of a ferroelectric domain wall by a point defect", "material": "AlN", "phase": "wurtzite (P6₃mc), whose non-polar parent has flat hexagonal layers. That phase is assumed, and needn't be the stable one, nor switch in practice", "condition": "on its own relaxed lattice", "wall": "180° wall on (11-20), the armchair inversion boundary", "defect": "Zn in place of Al, with a charge of −1", "site": "at (0.333, 0.667, 0) of the non-polar parent's cell", "method": "Plane-wave PAW DFT at 0 K, with no applied field and no zero-point energy, in our DFT code, whose builds are named with the runs below. The main method is r²SCAN+rVV10, on whose forces the structures were relaxed. The periodic cell has 240 sites and two walls, and is 23 Å long. Its vectors are held at the clean cell's, midway through a step. The defect repeats every 9.9 Å along the wall, one to 107 Å², and every energy is for that area. A uniform background balances its charge, with no correction. Its images make a charged sheet, whose field can attract a wall that is more polarisable than a domain. One wall was put at 6 places, 1.6 Å apart. At each, the defect began on its own site, wherever the switching had carried that, and its diffusion wasn't searched. Deep in a domain the defect lies 7.0 Å or more from either wall. Each time DFT relaxed it, the learned potential PET-MAD then relaxed 11 shaken copies, and DFT tried the lowest other forms that it found, and those from the wall's other places, if any. A wall's stated distance leaves out any slide or lean of under a fifth of a step. At its lowest place, the host's moves and any empty site count from a clean cell whose wall lies only about there, which can shift them by 0.1 Å or more. A climbing elastic band joins each place to the next. It began on the clean wall's path, and on another too where PET-MAD found a lower one from other orders of the moving rows. The wall was held flat, so that all the rows of atoms in one plane reverse together, and PET-MAD proposed the band's steps. A wall that moves row by row meets lower barriers. The values in r²SCAN, PBEsol, LDA and HSE06 are single points on the main method's structures, stretched to each one's own lattice, which tend to agree better than separate relaxations would. Our DFT code's energies are on a shifted 2×2×1 k-mesh, at a cutoff of 540 eV (510 in HSE06). Its search for lower electronic states was on for each of those points, which were closed shells, without spin.", "numerical_checks": "For 55 cases in AlN, GaN and ZnO, a cell of 1.5 or 2 times the area, with longer columns, changed 54 bindings by 0.012 eV on average (7% of their mean size, and 0.15 eV at most, though some under 0.04 eV rose by half or more), and one by 0.22 eV, or 46% (GaN's N vacancy with a charge of +3, which took another form in the wider cell). But the barrier through the defect, less the clean wall's, fell in 46 of the 47 that have one, on average by about 100% of its mean size, and in nine enough to change its sign. For three defects in PbTiO₃, at 2.25 times the area, those two changes were 27% and 87%. For six at HfO₂'s Pbca wall, at twice the area, they were 7% and 104%, and for a charged vacancy the second changed sign. At another of HfO₂'s (010) walls three bindings fell by 8 to 38%, most for a charged vacancy that had held the wall partway through a step. So barriers, and such bindings, hold only for the cell that is named. Other walls of fluorites, and the niobates, hadn't been compared so. In 16 cases VASP's bindings on the same structures differed by 4% on average. Three times as many shaken copies changed none of 15 defects in AlN, HfO₂ and PbTiO₃ by over 1 meV, but shakes can miss a lower form altogether. Only fluorites can have had such starts, and the method says if they did. ", "series": ["The 180° wall on (11-20), the armchair inversion boundary, in AlN, on its own relaxed lattice, with a defect at (0.333, 0.667, 0) of the non-polar parent's cell, in a supercell of 240 sites, changing the defect"], "lab_check": "No measured barrier or binding energy was found, nor any directly measured wall energy, so those are unchecked. The main method met five of six marks on walls' structure and gap, which were set beforehand. At GaN's (10-10) wall one domain's Ga layers lie 7.5 pm along c from the other's N layers, against a measured 8 ± 1 (7% less), and the wall expands by 4.7 pm, against 0 ± 4, which is the miss (1.7% of the planes' spacing; Labat et al., doi:10.1021/acsnano.5b03857). That plane is lower than (11-20), as is seen. The gap there is unchanged within 0.4%, where luminescence suggests a fall of 0.55% (arXiv:1607.04036). That met its mark only barely, so small changes of a gap shouldn't be trusted. In GaN with 31% Sc, the steps between facing columns are 2% larger for the metals, and 15% smaller for N, than those imaged in a film that its authors modelled at that share (arXiv:2312.08645).", "frame": "The wall lies in the xy plane, with the domain A above it and B below, and a step moves it upwards, so that B grows. From the non-polar parent, A's cations are shifted against its anions towards +x, and B's towards −x, and at a 90° wall both towards +z as well. A row is a line of atoms along x.", "meanings": "The binding energy is how far the lowest of the wall's places lies below the defect deep in the domain that it prefers. It's about zero or negative for a defect that repels the wall. The highest climb is the largest rise from any place to a later one as the wall passes, where steps beyond those calculated are taken to have the clean barrier.", "binding_energy_eV": {"r²SCAN+rVV10": 0.016, "r²SCAN": 0.016, "PBEsol": 0.012, "LDA": 0.012, "HSE06": 0.015}, "energy_deep_in_B_less_that_deep_in_A_eV": {"r²SCAN+rVV10": 0.0, "r²SCAN": 0.0, "PBEsol": 0.0, "LDA": 0.0, "HSE06": 0.0}, "clean_wall's_barrier_eV": {"r²SCAN+rVV10": 2.042, "r²SCAN": 2.048, "PBEsol": 1.873, "LDA": 1.946, "HSE06": 2.017}, "barrier_of_the_step_through_the_defect_upwards_and_downwards_eV": {"r²SCAN+rVV10": [1.957, 1.957], "r²SCAN": [1.969, 1.969], "PBEsol": [1.8, 1.8], "LDA": [1.866, 1.866], "HSE06": [1.945, 1.945]}, "highest_climb_to_pass_the_defect_upwards_and_downwards_eV": {"r²SCAN+rVV10": [2.11, 2.11], "r²SCAN": [2.12, 2.12], "PBEsol": [1.934, 1.934], "LDA": [2.0, 2.0], "HSE06": [2.091, 2.091]}, "agreement": "Every method puts the defect's binding energy to the wall within 0.02 of zero. The methods agree on the sign of the barrier of the step through the defect, as the mean of its two directions, less the clean wall's, and span 16% of the largest value. The methods agree on the sign of the highest climb to pass the defect, in the harder direction, less the clean wall's barrier, and span 27% of the largest value.", "as_the_wall_passes": {"states": ["defect deep in A", "wall 3.9 Å below the defect", "top of band 1", "wall 2.3 Å below the defect", "top of band 2", "wall 0.8 Å below the defect", "top of band 3", "wall 0.8 Å above the defect", "top of band 4", "wall 2.3 Å above the defect", "top of band 5", "wall 3.9 Å above the defect", "defect deep in B"], "energies_eV": {"r²SCAN+rVV10": [0.0, -0.016, 2.06, 0.092, 2.094, 0.054, 2.011, 0.054, 2.094, 0.092, 2.06, -0.016, 0.0], "r²SCAN": [0.0, -0.016, 2.064, 0.091, 2.103, 0.057, 2.025, 0.057, 2.104, 0.091, 2.064, -0.016, 0.0], "PBEsol": [0.0, -0.012, 1.89, 0.085, 1.922, 0.04, 1.839, 0.04, 1.922, 0.085, 1.891, -0.011, 0.0], "LDA": [0.0, -0.012, 1.963, 0.086, 1.988, 0.043, 1.909, 0.043, 1.988, 0.086, 1.963, -0.011, 0.0], "HSE06": [0.0, -0.015, 2.032, 0.087, 2.075, 0.047, 1.992, 0.047, 2.075, 0.087, 2.032, -0.015, 0.0]}}, "in_r²SCAN+rVV10": {"clean_wall_energy_mJ_per_m2": 299, "single_domain": {"lattice_Å": {"a": 3.104, "c": 4.973}, "change_of_polarisation_as_the_wall_passes_by_Berry_phases_µC_per_cm2": 269.7}, "deep_in_A": {"Zn in place of Al": {"distances_to_the_nearest_counter_ions_Å": [2.01, 2.01, 2.01, 2.02, 3.11], "Bader_charge": 1.09}, "furthest_move_of_a_host_atom": "N, by 0.14 Å"}, "deep_in_B": {"Zn in place of Al": {"distances_to_the_nearest_counter_ions_Å": [2.01, 2.01, 2.01, 2.02, 3.1], "Bader_charge": 1.09}, "furthest_move_of_a_host_atom": "N, by 0.14 Å"}, "at_the_lowest_of_the_wall's_places": {"Zn in place of Al": {"distances_to_the_nearest_counter_ions_Å": [2.01, 2.01, 2.02, 2.02, 3.1], "Bader_charge": 1.09}, "furthest_move_of_a_host_atom": "N, by 0.14 Å"}}, "from_the_last_filled_level_to_the_first_empty_one_on_the_k-mesh_deep_in_A_deep_in_B_and_at_the_lowest_place_eV": {"about": "The charged sheet bends the bands across this cell, which can narrow these by 1 eV or more, and in a squat cell its images can widen them. So they're neither the crystal's gap nor a lone defect's level.", "r²SCAN+rVV10": [4.76, 4.77, 4.76], "HSE06": [5.58, 5.59, 5.58], "with_the_walls_and_no_defect": {"r²SCAN+rVV10": 5.43, "HSE06": 6.19}}, "structure_in_r²SCAN+rVV10": {"about": "The atoms within 3.9 Å of the defect at the lowest of the wall's places, in Å from it.", "atoms": ["Zn 0.000 0.000 0.000", "N -0.644 1.907 -0.002", "N -0.646 -0.952 1.652", "N -0.648 -0.957 -1.658", "N 2.023 0.000 -0.003", "Al 2.477 -0.893 1.545", "Al 2.478 1.788 0.000", "Al 2.482 -0.896 -1.551", "Al -2.498 -0.896 1.551", "Al -2.494 -0.897 -1.558", "Al -2.497 1.794 0.001", "Al -0.025 0.012 -3.076", "Al -0.021 -0.007 3.100", "Al -0.022 -2.681 1.556", "Al -0.021 2.691 1.541", "Al -0.016 -2.679 -1.564", "N -3.104 0.000 -0.002", "Al -0.016 2.693 -1.546", "N -0.589 1.787 -3.092", "N 1.897 0.006 -3.093", "N 1.881 -2.687 -1.556", "N 1.883 -2.690 1.556", "N -0.602 -3.585 -0.002", "N 1.884 2.693 1.554", "N 1.884 0.001 3.111", "N 1.881 2.697 -1.554", "N -0.603 1.795 3.111"]}, "run_times": ["r²SCAN+rVV10 relaxation of the unit cell in our DFT code, with starts or steps proposed by the learned potential PET-MAD, and its Berry phases (4 atoms): 26 s on 8 vCPUs (AMD EPYC).", "r²SCAN+rVV10 relaxations and elastic bands of a clean wall in our DFT code, with starts or steps proposed by the learned potential PET-MAD (60 atoms): 322 s on 8 vCPUs (AMD EPYC).", "r²SCAN+rVV10 single points in our DFT code, with a search for lower electronic states (60 atoms): 61 s on 8 vCPUs (AMD EPYC).", "r²SCAN+rVV10 relaxations and elastic bands of the clean wall in the defect's cell, in our DFT code, with starts or steps proposed by the learned potential PET-MAD (240 atoms): 3,493 s on 16 vCPUs (AMD EPYC).", "r²SCAN+rVV10 relaxations of the defect with the wall at one place, in our DFT code, with starts or steps proposed by the learned potential PET-MAD, 8 runs (240 atoms): 107 to 376 s each on 16 vCPUs (AMD EPYC 9755, AMD EPYC 9R45, Intel Xeon).", "r²SCAN+rVV10 relaxations in our DFT code, where the defect's forms at the wall's places differed, from each other's: 7 s on 16 vCPUs (AMD EPYC 9755).", "r²SCAN+rVV10 elastic bands of one step of the wall, in our DFT code, with starts or steps proposed by the learned potential PET-MAD, 5 runs (240 atoms): 922 to 3,342 s each on 16 vCPUs (AMD EPYC, Intel Xeon).", "r²SCAN+rVV10 single points in our DFT code, with a search for lower electronic states, 2 runs (240 atoms): 378 to 1,088 s each on 16 vCPUs (AMD EPYC, Intel Xeon).", "r²SCAN relaxation of the unit cell in our DFT code, with starts or steps proposed by the learned potential PET-MAD, and its Berry phases (4 atoms): 22 s on 8 vCPUs (AMD EPYC).", "r²SCAN single points in our DFT code, with a search for lower electronic states, 2 runs (240 atoms): 807 to 850 s each on 16 vCPUs (Intel Xeon).", "PBEsol relaxation of the unit cell in our DFT code, with starts or steps proposed by the learned potential PET-MAD, and its Berry phases (4 atoms): 20 s on 8 vCPUs (AMD EPYC).", "PBEsol single points in our DFT code, with a search for lower electronic states, 2 runs (240 atoms): 165 to 892 s each on 16 vCPUs (AMD EPYC, Intel Xeon).", "LDA relaxation of the unit cell in our DFT code, with starts or steps proposed by the learned potential PET-MAD, and its Berry phases (4 atoms): 17 s on 8 vCPUs (AMD EPYC).", "LDA single points in our DFT code, with a search for lower electronic states, 2 runs (240 atoms): 189 to 658 s each on 16 vCPUs (AMD EPYC, Intel Xeon).", "HSE06 relaxation of the unit cell in our DFT code, with starts or steps proposed by the learned potential PET-MAD (4 atoms): 19 s on 8 vCPUs (AMD EPYC).", "HSE06 single points in our DFT code, with a search for lower electronic states (240 atoms): 85 s on one H200.", "HSE06 single points in our DFT code, with a search for lower electronic states (240 atoms): 6,693 s on 16 vCPUs (AMD EPYC)."]}